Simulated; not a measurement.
{"formula": "Tl2CrPu3O12", "space_group": "C2/m", "property": "electric field gradients and quadrupole couplings", "method": {"name": "r²SCAN+U (U = 1 eV on Cr and 1 eV on Pu)", "program": "dft", "known_error": "In our tests on 74 crystals, none a known magnet or with a U, 83 quadrupole couplings lay typically 10% from the measured ones, but small ones can be far off, and in four salts with nearly degenerate d orbitals Fe's Mössbauer splittings were mostly 1.6 to 3 times too large."}, "notes": ["The gradients are for atoms at rest. Vzz is the tensor's principal value of largest size. A coupling is the size of eQVzz/h, for the isotope's tabulated quadrupole moment Q (Stone, IAEA, INDC(NDS)-0833, 2021). A site's number counts its element's sites in the structure's order.", "Spin–orbit coupling is left out, which can move the gradients at and beside Tl and Pu. In our tests it moved some heavy elements' by next to nothing, and Bi's in Bi₂Se₃ by over half.", "We haven't compared a gradient at Tl with measurement, so the known error doesn't cover it.", "The gradients are those of the magnetic state, whose order, uneven filling of the orbitals or slight distortion can give a site a gradient or an asymmetry that the structure's symmetry forbids. Where it makes a site's atoms differ, the largest is given. An NQR line leaves out the hyperfine field of that order, which would split it.", "The remaining notes are on the crystal's structure and ground state.", "In our tests on oxides, the gap in r²SCAN with a U missed measured ones by 0.5 eV on average, and was about as often too wide as too narrow.", "With spin–orbit coupling a gap in r²SCAN+U is usually too narrow, so it needn't be nearer the real one than the gap without.", "r²SCAN+U can choose the wrong magnetic order, or give one to a crystal that really has none.", "With a U, an order of the d orbitals can distort a crystal far more than it really does."], "caution": "Some of these results are doubtful; see the notes after them.", "structure": {"cell": {"a": 12.221, "b": 7.784, "c": 7.23, "beta": 125.85}, "sites": [["Tl", "4i", 0.3647, 0, 0.1327], ["Cr", "2a", 0, 0, 0], ["Pu", "2c", 0, 0, 0.5], ["Pu", "4f", 0.25, 0.25, 0.5], ["O", "4i", 0.0701, 0, 0.8102], ["O", "4i", 0.2233, 0, 0.608], ["O", "8j", 0.0939, 0.2943, 0.4796], ["O", "8j", 0.1374, 0.1753, 0.1779]], "relaxed_in": "r²SCAN+U (U = 1 eV on Cr and 1 eV on Pu)", "starting_structure": "a calculated one from the Alexandria database"}, "values": {"sites": {"Tl": {"Vzz_1e21_V_per_m2": -7.17, "asymmetry": 0.28}, "Cr": {"Vzz_1e21_V_per_m2": 4.81, "asymmetry": 0.02, "isotope": "53Cr", "quadrupole_coupling_size_MHz": 17.5, "highest_NQR_line_MHz": 8.73}, "Pu1": {"Vzz_1e21_V_per_m2": null}, "Pu2": {"Vzz_1e21_V_per_m2": null}, "O1": {"Vzz_1e21_V_per_m2": 4.73, "asymmetry": 0.36, "Vzz_axis": "towards a neighbouring Pu", "isotope": "17O", "quadrupole_coupling_size_MHz": 2.93, "highest_NQR_line_MHz": 0.858}, "O2": {"Vzz_1e21_V_per_m2": -2.79, "asymmetry": 0.67, "Vzz_axis": "at 75° to its shortest bond (to Pu)", "isotope": "17O", "quadrupole_coupling_size_MHz": 1.73, "highest_NQR_line_MHz": 0.482}, "O3": {"Vzz_1e21_V_per_m2": 5.11, "asymmetry": 0.73, "Vzz_axis": "towards a neighbouring Pu", "isotope": "17O", "quadrupole_coupling_size_MHz": 3.16, "highest_NQR_line_MHz": 0.874}, "O4": {"Vzz_1e21_V_per_m2": 5.47, "asymmetry": 0.63, "Vzz_axis": "towards a neighbouring Pu", "isotope": "17O", "quadrupole_coupling_size_MHz": 3.39, "highest_NQR_line_MHz": 0.952}}}, "ground_state": {"method": "r²SCAN+U", "program": "dft", "energy_above_hull_meV_per_atom": 213, "magnetic_order": "ferromagnetic"}, "notes_on_the_results": {"notes": ["In 10²¹ V/m², Vzz comes out as −41.1 (asymmetry 0.50) at Pu1 and +85.2 (asymmetry 0.38) at Pu2. That isn't given as a value, since the f shell may be partly filled, and this calculation can't be relied on for which of its orbitals are filled.", "By Löwdin's projections, O1's p orbital along the axis of Vzz holds 1.45 electrons, and the two across it 1.59 each on average; O3's p orbital along the axis of Vzz holds 1.42 electrons, and the two across it 1.57 each on average; O4's p orbital along the axis of Vzz holds 1.47 electrons, and the two across it 1.62 each on average. These counts move charge from anions to cations, so they compare only between sites with like neighbours, and to about 0.03 electron. In our tests an imbalance of under 0.2 electron followed the gradient poorly.", "The remaining notes are on the crystal's structure and ground state.", "The crystal's relaxation moved far from the starting structure.", "The crystal's relaxation began in space group R-3m with 18 atoms in the primitive cell, and didn't keep that symmetry.", "The ground state's moments on plutonium are the spins alone, without the orbital moments that spin–orbit coupling brings. The real moments on plutonium, and their order, may be quite different, or they may vanish.", "The electrons with a U may settle in several states, and this is the lowest that a search found in this cell."]}, "run_times": {"this_property": ["r²SCAN+U single point with electric field gradients (18 atoms, 144 k-points, spin-polarised): 42 s on 16 vCPUs (Intel Xeon).", "r²SCAN+U single point (18 atoms, 144 k-points, spin-polarised): 37 s on 16 vCPUs (Intel Xeon).", "Together these used 21 vCPU-minutes."]}}